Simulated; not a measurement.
{"formula": "Sr2Pd3CuSi4", "space_group": "P-4m2", "property": "orbital make-up of the electronic states", "method": {"name": "r²SCAN, with Löwdin's projections of the states", "program": "our DFT code", "known_error": "In our tests on 61 crystals, our DFT code and VASP agreed within 0.05 eV on a centre and 1 point on a share nine times in ten, but another choice of orbitals often changes a share by 10 to 60% of itself, and typically moves a centre by 0.1 eV, or by 0.3 for an early metal's d and 0.7 for a metal's p."}, "notes": ["Our DFT code projects the states on free atoms' orbitals, made orthogonal by Löwdin's method, and our own script averages over energy, so counts and shares are approximate.", "A shell's centre is the mean energy of the middle 80% of its filled states, over all its element's atoms, and its marks are the means around their 10% and 90% points. Its count includes its share of the bonds, so a formally empty shell has one too.", "Energies are from the Fermi level, and states are counted down to −12 eV, or −17 for Si 3p. A shell may have gaps between its marks, so its centre is a mean and needn't be a level. Weight in a distant band can pull a mark far out, and the centre too.", "Densities of states are of both spins, and are converged to about 5%, except beside narrow peaks and in dips. Those at the Fermi level are averaged over about 0.1 eV, so beside a steep edge they take in its tail.", "The rest of the states lies in shells that aren't named, such as most elements' outer s, or in no orbital, as between the atoms. Most metals' empty p shells aren't projected on, so their neighbours' counts and shares take in part of that weight.", "The empty d shell of Sr is projected on for the shares, and not for the counts.", "The d shell of Sr is wide enough to take in part of the neighbours' states, so its weight at the Fermi level can be too high."], "structure": {"cell": {"a": 4.26, "c": 10.068}, "sites": [["Sr", "2g", 0, 0.5, 0.2499], ["Pd", "1a", 0, 0, 0], ["Pd", "2g", 0, 0.5, 0.624], ["Cu", "1b", 0.5, 0.5, 0], ["Si", "1c", 0.5, 0.5, 0.5], ["Si", "1d", 0, 0, 0.5], ["Si", "2g", 0, 0.5, 0.8783]], "relaxed_in": "r²SCAN", "starting_structure": "a calculated one from the Alexandria database"}, "values": {"filled_shells": {"Pd 4d": {"electrons_per_atom": 9.3, "centre_eV": -3.97, "lower_mark_eV": -5.6, "upper_mark_eV": -2.2}, "Cu 3d": {"electrons_per_atom": 9.7, "centre_eV": -3.39, "lower_mark_eV": -4.3, "upper_mark_eV": -2.5}, "Si 3p": {"electrons_per_atom": 3.1, "centre_eV": -3.04, "lower_mark_eV": -5.9, "upper_mark_eV": -0.5}}, "states_at_the_fermi_level_per_eV_per_atom": 0.42, "mean_states_per_eV_per_atom_in_ranges_from_the_fermi_level": {"−1.5 to 0 eV": 0.51, "−0.3 to 0 eV": 0.44, "0 to 0.3 eV": 0.42, "0 to 1.5 eV": 0.35}, "shares_at_the_fermi_level_percent": {"Si 3p": 48, "Sr 4d": 21, "Pd 4d": 16, "Cu 3d": 4, "the rest": 11}, "states_at_the_fermi_level_per_eV_per_atom_of_its_element": {"Sr 4d": 0.44, "Pd 4d": 0.22, "Cu 3d": 0.16, "Si 3p": 0.5}}, "ground_state": {"method": "r²SCAN", "program": "our DFT code", "energy_above_hull_meV_per_atom": 47, "magnetic_order": "none"}, "notes_on_the_results": {"notes": ["Within 1.5 eV of the Fermi level the density of states, per eV and atom and averaged over about 0.1 eV, is highest (0.53) at −0.50 eV. Within 1.5 eV of the Fermi level it is lowest (0.25) at +1.40 eV."]}, "run_times": {"this_property": ["Our DFT code, r²SCAN single point with density of states, 2 runs (10 atoms, 256 k-points, 1,792-point k-mesh for the density of states): 26 to 30 s each on 16 vCPUs (AMD EPYC).", "Of these, the runs added for the analysis of the shells (methods run: r²SCAN) used 6.9 vCPU-minutes.", "Of these, the runs added for the analysis of the Fermi level (methods run: r²SCAN) used 8.0 vCPU-minutes.", "A calculation may also rest on runs that weren't added for it."]}}